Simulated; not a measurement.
{"formula": "Sc2HfZr5", "space_group": "I4mm", "property": "magnetic moments under pressure", "method": {"name": "r²SCAN, from cells of slightly less and more volume with the shape and atoms relaxed, at 0 K", "program": "dft", "known_error": "In our tests of r²SCAN on three strongly magnetic metals, the net moment's fall with pressure was within 12% of the measured one in two of them, but three times too small in YFe₂, and in 29 crystals whose d ln m/d ln V was 1 or more, another meta-GGA found no magnetic order in half, and typically differed by a factor of two in the rest."}, "notes": ["The values leave out spin–orbit coupling."], "caution": "Some of these results are doubtful; see the notes after them.", "values": {"log_moment_slope_with_log_volume": 5.29, "hydrostatic_bulk_modulus_GPa": 79.0}, "structure": {"cell": {"a": 6.846, "c": 8.023}, "sites": [["Sc", "4b", 0, 0.5, 0], ["Hf", "2a", 0, 0, 0.0444], ["Zr", "2a", 0, 0, 0.4494], ["Zr", "8c", 0.2169, 0.2169, 0.7498]], "relaxed_in": "r²SCAN", "starting_structure": "a calculated one from the Alexandria database"}, "ground_state": {"method": "r²SCAN", "program": "dft", "energy_above_hull_meV_per_atom": 101, "magnetic_order": "antiferromagnetic", "kind_of_order_is_decided_in_this_method": false}, "notes_on_the_results": {"notes": ["With 2% less and more volume (steps of 0.02 in ln V), and the shape and atoms relaxed, in the same magnetic order, the pressure changes by +1.63 and −1.53 GPa, which is a bulk modulus of 79.0 GPa. Each 1% of volume changes a by 0.37% and c by 0.26%.", "The integral of the spin density's size, which is 0.27 μB per atom, changes by −10.89% when squeezed and by +10.27% when stretched, so d ln m/d ln V is 5.29.", "Its elastic constants didn't settle whether the structure is mechanically stable, and these results are for it with its symmetry kept.", "The remaining notes are on the crystal's structure and ground state.", "The magnetic order is undecided, since the lowest states are too close to rank with confidence. DFT often gives a metal weak moments that the real one lacks, so this one's may not be real."]}, "run_times": {"this_property": ["r²SCAN relaxation in a fixed cell, 6 runs (16 atoms, 240 k-points, spin-polarised): from 2.2 min (4 steps) to 4.3 min (3 steps) on 16 vCPUs, summing to 21 min."]}}